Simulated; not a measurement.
{"formula": "CsAgIrF6", "space_group": "C2", "property": "refractive index and optical absorption", "method": {"name": "r²SCAN by independent particles, moved to HSE06's gap, without excitons, local fields, phonons or spin–orbit coupling", "program": "dft", "known_error": "We have no test on magnets, and in our tests on 54 other crystals with direct gaps over 1.2 eV, it missed the refractive index measured below the gap by 3% on average."}, "notes": ["Spin–orbit coupling, which is left out, may change the gap and this spectrum.", "The onsets share the error of HSE06's gap. In our one test on a magnet of a 4d or 5d metal HSE06's gap was about 2 eV wider than the measured one, and in 44 magnetic insulators of 3d metals it missed by 0.7 eV on average.", "Coordinates of k are in the reciprocal axes of the conventional cell.", "The remaining notes are on the crystal's structure and ground state.", "With spin–orbit coupling a gap in r²SCAN is usually too narrow, so it needn't be nearer the real one than the gap without.", "The magnetic orders were compared without spin–orbit coupling, which is strong on Ir, and can change which is lowest.", "r²SCAN can choose the wrong magnetic order, or give one to a crystal that really has none."], "caution": "Some of these results are doubtful; see the notes after them.", "structure": {"cell": {"a": 6.24, "b": 10.065, "c": 6.066, "beta": 91.22}, "sites": [["Cs", "2a", 0, 0, 0], ["Ag", "2b", 0, 0.6871, 0.5], ["Ir", "2b", 0, 0.3371, 0.5], ["F", "4c", 0.1365, 0.4765, 0.6705], ["F", "4c", 0.1464, 0.2037, 0.6745], ["F", "4c", 0.2461, 0.8328, 0.6916]], "relaxed_in": "r²SCAN", "starting_structure": "a calculated one from the Alexandria database"}, "values": {"refractive_index_at_long_wavelengths": 1.56, "electronic_permittivity": 2.44, "refractive_index_at_589_nm": 1.77, "refractive_index_at_589_nm_by_polarisation": {"at 4° from c": 1.53, "nearly perpendicular to the bc plane": 1.74, "along b": 2.01}, "birefringence_at_long_wavelengths": 0.12, "birefringence_at_589_nm": 0.478, "abbe_number": null, "onset_of_direct_absorption_at_1_per_μm_eV": 2.17, "onset_above_band_gap_eV": 0.02, "onset_of_direct_absorption_at_10_per_μm_eV": 2.23, "direct_absorption_at_589_nm_per_μm": 0, "efficiency_of_an_ideal_solar_cell_0.5_μm_thick_by_direct_absorption_percent": 8.2}, "ground_state": {"method": "r²SCAN", "program": "dft", "energy_above_hull_meV_per_atom": 26, "magnetic_order": "ferromagnetic", "kind_of_order_is_decided_in_this_method": false}, "notes_on_the_results": {"notes": ["Every transition is moved up by 1.59 eV, which makes the least direct gap 2.17 eV, as in HSE06. That is also its band gap, to within 0.02 eV.", "The transition across r²SCAN's least direct gap, at a point near k = (0.51, 0.04, −0.47), is forbidden or nearly so: its Kane energy 2|p|²/m is under 0.01 eV. No transition at that point up to 3.0 eV higher has a mean Kane energy of 1 eV. But absorption is strong just above that gap, so the transition across the least direct gap doesn't describe the edge.", "Some polarisation reaches 1 per μm at 2.17 eV, but from 3.73 to 4.99 eV none does, and only at 5.58 eV do they all. The first polarisation lies perpendicular to the bc plane and the last at 16° from c, 76° apart. In between, the strongest absorption falls back to 0.00 per μm, at 2.55 eV.", "Up to 9 eV, the mean ε₂, smoothed by 0.1 eV, has 5 peaks, of which the lowest in energy and the most prominent are 1.1 at 2.3 eV, 0.57 at 3.1 eV, 0.24 at 3.6 eV and 1.6 at 6.3 eV.", "The mean index doesn't rise from 656 nm to 486, where it is 1.64 and 1.47, so it has no Abbe number.", "Sunlight (AM1.5G) offers 11.5 mA/cm² above the band gap of 2.15 eV, of which a film 500 nm thick on a mirror, with no reflection at its front, absorbs 4.9. With only the radiative loss of a perfect absorber with that gap, a film's efficiency would be 8.2%. That is as uncertain as the absorption near the edge.", "The shift exceeds the gap that it corrects, so the strength of the absorption near the edge is uncertain. Where that absorption is strong, the index is uncertain too, even at long wavelengths. In a magnet one shift for all transitions is crude, and those within an ion's own shell, which colour many such crystals, are missing. If p, d or f levels of Ir form a band edge, spin–orbit coupling mixes them, which can brighten a weak or forbidden transition, though not one that parity forbids, and can shrink the spread between polarisations.", "A weaker band lies below the main absorption, and the onset at 1 per μm may be either's.", "The remaining notes are on the crystal's structure and ground state.", "The crystal's relaxation began in space group P312 with 9 atoms in the primitive cell, and didn't keep that symmetry.", "The magnetic order is undecided, since the lowest states are too close to rank with confidence.", "Without a U, the gap in r²SCAN of a compound with moments on an open d shell can be several times too narrow."]}, "run_times": {"this_property": ["HSE06 single point with band energies (9 atoms, 36 k-points, bands at 5 k-points, spin-polarised): 45 s on 16 vCPUs (Intel Xeon).", "r²SCAN single point with independent-particle optics (9 atoms, 192 k-points, 48-point k-mesh for the optics, 86 bands, k·p interpolation between the k-points, spin-polarised): 48 s on 16 vCPUs (Intel Xeon).", "r²SCAN single point with independent-particle optics (9 atoms, 192 k-points, 1 k-point for the optics, 19 empty bands, spin-polarised): 51 s on 16 vCPUs (Intel Xeon).", "Together these used 38 vCPU-minutes."]}}